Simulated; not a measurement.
{"formula": "TlAg3MnSe4", "space_group": "P-43m", "property": "magnetocrystalline anisotropy and orbital moments", "method": {"name": "r²SCAN with spin–orbit coupling, by second variation with a local stand-in for r²SCAN's exchange–correlation kernel in the spins' response", "program": "dft", "known_error": "We haven't tested its orbital moments against measurements."}, "notes": ["Orbital moments are means over a site's atoms, within atomic spheres, in second variation, and positive where parallel to the atom's spin.", "The finest k-mesh has 256 points, with 138 empty bands and a smearing of 0.1 eV.", "The remaining notes are on the crystal's structure and ground state.", "r²SCAN+rVV10 can give a metal moments that are too large, or that the real one lacks, and can choose the wrong order."], "caution": "The crystal's structure or ground state is in some doubt; see the notes after the results.", "structure": {"cell": {"a": 6.243}, "sites": [["Tl", "1a", 0, 0, 0], ["Ag", "3c", 0, 0.5, 0.5], ["Mn", "1b", 0.5, 0.5, 0.5], ["Se", "4e", 0.2737, 0.2737, 0.2737]], "relaxed_in": "r²SCAN+rVV10", "starting_structure": "a calculated one from the Open Quantum Materials Database"}, "values": {"anisotropy_constant_MJ_per_m3": null, "spin_magnetisation_T": 0.14, "orbital_moments_μB": {"spins along a": {"Tl": 0.006, "Ag": 0.006, "Mn": 0.023, "Se": 0.007}}}, "ground_state": {"method": "r²SCAN+rVV10", "program": "dft", "energy_above_hull_meV_per_atom": 126, "magnetic_order": "ferromagnetic"}, "notes_on_the_results": {"notes": ["Spin–orbit coupling is added to the collinear state by second variation. In r²SCAN the spin moments within atomic spheres are Tl −0.06, Ag −0.06, Mn 3.64, Se −0.12 μB.", "The crystal and its order are cubic, so to second order in the coupling no direction is favoured. The fourth-order constant that is left isn't calculated. In a metal it is usually some hundredths of a MJ/m³, but can be much more where an atom has a large orbital moment.", "The remaining notes are on the crystal's structure and ground state.", "The Mn ions lie on a symmetry axis and, by a rough count from the net moment, may have their d level partly filled. Uniform strains that split it led to no clearly lower state, but no run started from a Jahn–Teller distortion that alternates from ion to ion. So r²SCAN+rVV10 could have missed a gap that needs such a distortion, or an order of the orbitals or charges."]}, "run_times": {"this_property": ["r²SCAN single point with force-theorem magnetic anisotropy (9 atoms, 256 k-points, spin-polarised): 71 s on 4 vCPUs (AMD EPYC)."]}}